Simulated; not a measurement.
{"formula": "FeCo3Ga2", "space_group": "P-3m1", "property": "surface energy and work function", "of": {"face": "(1 0 -1 1)", "termination": "0.5 Co (out of 3 Co), with half a plane of Ga at 0.83 Å, 2.5 Co (out of 3 Co) at 1.64 Å and Fe2Ga at 2.46 Å beneath it as cut"}, "method": {"name": "r²SCAN on a slab", "program": "dft", "known_error": "In our r²SCAN tests on four faces of Fe and Ni, work functions were 0.25 to 1.0 eV too low, and Fe's mean surface energy matched measurement; other magnets' are untested."}, "notes": ["The slab was started in the crystal's magnetic order, and no other was tried at the face.", "The surface stress is rough: in our test on one face of a metal, it went from 0.8 to 1.9 N/m with the mesh and the thickness.", "The moments are sizes, for each element's outermost atoms, however deep those lie. Each is within a sphere whose radius is about 0.4 of its atom's shortest bond, so a change in that bond at the face changes the value by that alone.", "The cut isn't flat, but goes round some atoms.", "The slab is bare and stoichiometric. A learned potential (PET-OMat) chose its cut and starting positions, from which r²SCAN relaxed it. A reconstruction may have been missed, and no other thickness was tried.", "The remaining notes are on the crystal's structure and ground state.", "r²SCAN puts the magnetic metals Cr, Fe and Co too low in energy beside many of their compounds, so one that has been made can seem unstable, most of all where that element is among its competing phases.", "r²SCAN can give a metal moments that are too large, or that the real one lacks, and can choose the wrong order."], "caution": "The crystal's structure or ground state is in some doubt; see the notes after the results.", "values": {"surface_energy_J_per_m2": 2.32, "work_function_eV": 4.44, "tensile_surface_stress_averaged_over_directions_N_per_m": 2.1, "outer_atoms_move_out_from_slab_middle_A": {"Co": -0.31}, "moment_within_spheres_of_topmost_atoms_μB": {"Co": 1.9, "Fe": 3.01}, "their_moment_within_spheres_in_the_crystal_μB": {"Co": 1.3, "Fe": 2.99}}, "structure": {"cell": {"a": 4.02, "c": 9.912}, "sites": [["Fe", "2d", "1/3", "2/3", 0.1647], ["Co", "2c", 0, 0, 0.2497], ["Co", "2d", "1/3", "2/3", 0.4172], ["Co", "2d", "1/3", "2/3", 0.9169], ["Ga", "1a", 0, 0, 0], ["Ga", "1b", 0, 0, 0.5], ["Ga", "2d", "1/3", "2/3", 0.6724]], "relaxed_in": "r²SCAN", "starting_structure": "a guess, made by putting other elements into another crystal's structure, and relaxing or resizing it with learned potentials", "slab": {"atoms": 96, "thickness_A": 13.1, "surface_cell": {"a": 4.02, "b": 21.01, "gamma": 90.0}}}, "ground_state": {"method": "r²SCAN", "program": "dft", "energy_above_hull_meV_per_atom": 8, "magnetic_order": "antiferromagnetic"}, "notes_on_the_results": {"notes": ["The cut breaks 30.8 Co–Ga (2.45 to 2.53 Å), 21.3 Co–Co (2.84 to 2.85 Å), 11.8 Fe–Co (2.46 to 2.47 Å), 11.8 Fe–Ga (2.83 to 2.84 Å) and 9.5 Ga–Ga (2.88 Å) bonds per nm², for the two new faces together.", "Another cut of this face gives 2.4 J/m².", "The remaining notes are on the crystal's structure and ground state.", "Learned potentials relaxed some other structures of this formula and put them higher, and DFT didn't calculate them, so one may still be lower."]}, "run_times": {"this_property": ["The learned potential PET-OMat, first guess at the structure, which DFT may not use (24 atoms): 10 s on 4 vCPUs (AMD EPYC).", "The learned potential PET-OMat, screening and relaxations of candidate slabs, 3 runs (at most 96 atoms): from 24 s (1 face) to 2.3 min (6 faces) on 16 vCPUs (AMD EPYC), summing to 3.8 min.", "r²SCAN relaxation in a fixed cell, 7 runs (spin-polarised, cell with vacuum): from 46 s (24 atoms, 81 k-points, 5 steps) to 18 min (96 atoms, 18 k-points, 7 steps) on 16 vCPUs (AMD EPYC), summing to 52 min.", "r²SCAN single point, 11 runs (spin-polarised): from 39 s (24 atoms, 784 k-points) to 23 min (96 atoms, 42 k-points, cell with vacuum) on 16 vCPUs (AMD EPYC), summing to 75 min.", "Together these used 35 vCPU-hours.", "These runs were for 7 cuts of its faces together."]}}